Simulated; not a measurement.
{"material": "R-3m As(0001) on Pnma ZrPtGe(001)", "family": "joints between two conductors", "design": {"substrate": "ZrPtGe", "film": "As", "fit": 1}, "method": "One abrupt interface between two stoichiometric slabs in vacuum, at 0 K, with the film strained to the substrate. Indices are on the axes of each space group's standard setting. Each crystal was relaxed beforehand in r²SCAN+rVV10 in VASP. The learned potential PET-MAD ranked its faces and endings, and with D3 chose the arrangement, and but for magnetic metals and some other magnets set the film's thinning and inner displacements and each slab's far face, which DFT holds as they are. r²SCAN+rVV10 in our DFT code (PAW, 480 eV, dipole correction) relaxed up to 6 Å on each side of the interface, and the same atoms of each slab alone, for up to three pairs of endings. The values are those of the pair with the highest work of separation less the cost of its two cuts, which is the potential's less what the bare slabs gain in DFT.", "check_against_measurements": {"summary": "The works were compared with published values for 30 pairs. The 6 pairs of solid elements, whose values rest on estimated surface energies, were 0.27 J/m² off (root mean square), but the 24 of a metal on a carbide, nitride or boride, mostly measured as liquid drops and then raised by 28% (the median by which the solid metals' calculated surface energies exceed their liquids' measured surface tensions), were 1.3 J/m² too high on average, and their differences hardly beat predicting none (1.15 against 1.26 J/m²). The work functions of 41 faces, nearly all of elements, were 0.31 eV off, and 0.11 eV too low on average. Works between other compounds, and the distance, are unchecked. About a fifth of the library was added after this comparison: most of its magnets, ordered alloys and semimetals, every crystal of over 24 atoms, and those with Pr, Nd or a noble gas.", "properties": {"work of separation": {"bar": "missed, with an error in a change of 1.18 J/m², against a bar of 0.45 and 1.44 for predicting no change", "least_change_taken_as_resolved": "1.45 J/m²"}, "contact potential": {"bar": "missed, with an error in a change of 0.41 eV, against a bar of 0.30 and 0.82 for predicting no change", "least_change_taken_as_resolved": "0.45 eV"}}}, "warnings": ["Nothing tests how far the two crystals would react in time, or whether this interface could be grown. Other faces, endings or oxygen contents can give very different values."], "caution": "Some of these results are doubtful; see the notes after them.", "substrate": {"formula": "ZrPtGe", "space_group": "Pnma", "lattice_lengths_A": [6.677, 3.977, 7.685], "face": "(001)", "cells_in_the_ending": 1, "outer_planes_before_relaxing": "Pt, Ge at 0.4 Å, Zr at 0.9 Å, Zr at 1.9 Å", "on_the_relaxed_bare_face": "each element's outermost atom lies at a depth of 0.0 Å for Pt, 0.0 Å for Ge and 0.7 Å for Zr", "bare_work_function_eV": 4.52}, "film": {"formula": "As", "space_group": "R-3m", "lattice_lengths_A": [3.765, 3.765, 10.711], "face": "(0001)", "cells_in_the_ending": 1, "outer_planes_before_relaxing": "As, As at 1.3 Å", "note": "The lattice lengths are the unstrained crystal's, and the bare levels the strained film's.", "bare_work_function_eV": 4.47}, "fit": "13 cells of As(0001) on 6 of ZrPtGe(001), with [7-5-20] along [100], in 159.3 Å² and 212 atoms; the film is strained by +1.5% and −1.6% in the plane and +0.7% along its normal", "values": {"work_of_separation_J_per_m2": 1.33, "shortest_distance_across_A": 2.41, "contact_potential_eV": -0.05}, "standard_errors": {"contact_potential_eV": 0.1, "shortest_distance_across_A": 0.02}, "definitions": {"work_of_separation_J_per_m2": "The energy to part the interface into two relaxed slabs, with the film still strained.", "shortest_distance_across_A": "The shortest distance between an atom of the substrate and one of the film.", "contact_potential_eV": "The film's work function less the substrate's, on the bare faces that join.", "standard_errors": "Rough allowances for tied endings, a field in a slab, charge in r²SCAN's bands or a semimetal's gap on the k-mesh. They aren't statistical, and leave out the method's own error."}, "search": ["the learned potential PET-MAD, with D3's dispersion, relaxed 48 placings of 3 pairs of endings, and has a work of separation of 1.46 J/m² for this one", "ZrPtGe ends, before relaxing and in one cell of its face, in Pt, Ge at 0.4 Å, Zr at 0.9 Å, Zr at 1.9 Å", "As ends, before relaxing and in one cell of its face, in As, As at 1.3 Å"], "other_endings": ["in the same DFT with ZrPtGe ending in Pt, Pt at 1.0 Å, Ge at 1.4 Å, Zr at 1.9 Å, which ranks 0.04 J/m² behind: contact potential −0.25 eV and work of separation 1.33 J/m², with a bare work function of 4.73 eV for ZrPtGe and As–Pt nearest across (its joined cell's furthest atom, of As, moved 1.49 Å; less sure, for a rearranged joined cell)", "in the same DFT with ZrPtGe ending in Ge, Zr at 0.5 Å, Zr at 1.5 Å, Ge at 2.0 Å, which ranks 0.42 J/m² behind: contact potential +0.47 eV and work of separation 0.94 J/m², with a bare work function of 4.00 eV for ZrPtGe and As–Ge nearest across (its joined cell's furthest atom, of As, moved 1.66 Å; less sure, for a rearranged joined cell)", "another pair of endings ties with the first, in this ranking or in the potential's alone, so its values could have come first"], "bonding": "shortest distance across 2.41 Å (As–Pt, the film's atom first); contacts within 1.17 times their covalent radii and 0.7 Å of both atoms' shortest: As–Pt 6.3 per nm² at 2.41–2.64 Å, As–Ge 1.3 per nm² at 2.45–2.71 Å, As–Zr 3.8 per nm² at 2.77–2.96 Å", "structure": {"cell_A": [[0.0, 13.353, 0.0], [-11.932, -6.677, 0.0], [0.0, 0.0, 38.4]], "symbols": "Pt Ge Zr Zr Ge Pt Pt Ge Zr Zr Ge Pt Pt Ge Zr Zr Ge Pt Pt Ge Zr Zr Ge Pt Pt Ge Zr Zr Ge Pt Pt Ge Zr Zr Ge Pt Pt Ge Zr Zr Ge Pt Pt Ge Zr Zr Ge Pt Pt Ge Zr Zr Ge Pt Pt Ge Zr Zr Ge Pt Pt Ge Zr Zr Ge Pt Pt Ge Zr Zr Ge Pt Pt Ge Zr Zr Ge Pt Pt Ge Zr Zr Ge Pt Pt Ge Zr Zr Ge Pt Pt Ge Zr Zr Ge Pt Pt Ge Zr Zr Ge Pt Pt Ge Zr Zr Ge Pt As As As As As As As As As As As As As As As As As As As As As As As As As As As As As As As As As As As As As As As As As As As As As As As As As As As As As As As As As As As As As As As As As As As As As As As As As As As As As As As As As As As As As As As As As As As As As As As As As As As As As As As As", "substrate_atoms": 108, "positions_from_the_learned_potential_A": [[-6.96, 5.77, 6.98], [-6.97, 1.69, 6.99], [-4.98, 3.51, 7.65], [-4.98, 0.28, 8.54], [-6.96, 4.92, 9.24], [-6.96, 2.35, 9.57], [-4.97, 4.28, 10.58], [-4.97, 1.7, 11.0], [-6.96, 6.5, 11.48], [-6.96, 3.15, 12.53], [-4.96, 5.04, 12.99], [-4.99, 0.96, 13.43], [-6.95, 5.72, 14.36], [-6.97, 1.61, 14.85], [-5.01, 3.58, 15.39], [-5.04, 0.16, 16.51], [-6.99, 5.0, 16.83], [-7.11, 2.44, 17.21], [-6.96, -0.91, 6.98], [-6.97, 8.36, 6.99], [-4.98, 10.18, 7.65], [-4.98, 6.96, 8.54], [-6.96, -1.75, 9.24], [-6.96, 9.03, 9.57], [-4.97, -2.39, 10.58], [-4.97, 8.38, 11.0], [-6.96, -0.17, 11.48], [-6.95, -3.52, 12.53], [-4.96, -1.63, 12.99], [-4.94, 7.64, 13.42], [-6.96, -0.95, 14.38], [-6.96, 8.23, 14.81], [-5.01, 10.18, 15.33], [-4.92, 6.79, 16.45], [-7.0, -1.76, 16.8], [-6.93, 9.02, 17.15], [-2.98, 5.77, 6.98], [-2.99, 1.69, 6.99], [-1.0, 3.51, 7.65], [-1.0, 0.28, 8.54], [-2.98, 4.92, 9.24], [-2.98, 2.35, 9.57], [-0.99, 4.28, 10.58], [-0.99, 1.7, 11.0], [-2.98, 6.5, 11.48], [-2.99, 3.15, 12.52], [-1.0, 5.05, 12.98], [-1.01, 0.95, 13.41], [-2.97, 5.71, 14.38], [-3.0, 1.57, 14.8], [-0.99, 3.54, 15.33], [-0.96, 0.09, 16.37], [-2.96, 4.92, 16.82], [-3.03, 2.42, 17.08], [-2.98, -0.91, 6.98], [-2.99, 8.36, 6.99], [-1.0, 10.18, 7.65], [-1.0, 6.96, 8.54], [-2.98, 11.6, 9.24], [-2.98, 9.03, 9.57], [-0.99, 10.96, 10.58], [-0.99, 8.38, 11.0], [-2.98, -0.17, 11.48], [-2.98, 9.82, 12.56], [-1.03, 11.72, 13.01], [-0.99, 7.64, 13.43], [-3.01, -0.98, 14.48], [-2.95, 8.26, 14.89], [-0.91, 10.21, 15.38], [-0.94, 6.69, 16.46], [-2.99, 11.37, 16.82], [-2.85, 8.85, 17.3], [-10.94, -0.91, 6.98], [-10.94, -4.99, 6.99], [-8.95, -3.17, 7.65], [-8.95, 6.96, 8.54], [-10.94, -1.75, 9.24], [-10.94, -4.32, 9.57], [-8.95, -2.39, 10.58], [-8.95, -4.97, 11.0], [-10.94, -0.17, 11.48], [-10.94, -3.51, 12.51], [-8.95, -1.63, 12.98], [-8.94, 7.62, 13.4], [-10.94, -0.98, 14.38], [-10.93, -5.11, 14.76], [-8.96, -3.16, 15.32], [-8.94, 6.88, 16.41], [-10.88, -1.81, 16.83], [-11.09, -4.38, 17.09], [-10.94, 5.77, 6.98], [-10.94, 1.69, 6.99], [-8.95, 3.51, 7.65], [-8.95, 0.28, 8.54], [-10.94, 4.92, 9.24], [-10.94, 2.35, 9.57], [-8.95, 4.28, 10.58], [-8.95, 1.7, 11.0], [-10.94, 6.5, 11.48], [-10.95, 3.15, 12.53], [-8.95, 5.04, 12.96], [-8.94, 0.97, 13.42], [-10.94, 5.7, 14.37], [-10.93, 1.57, 14.83], [-8.95, 3.6, 15.33], [-8.98, 0.13, 16.39], [-10.87, 4.93, 16.88], [-10.78, 2.34, 17.18], [-5.51, 2.63, 31.42], [-3.38, 3.13, 30.12], [-1.28, 3.61, 27.81], [-5.57, 2.57, 26.53], [-3.42, 3.09, 24.21], [-1.29, 3.61, 22.93], [-5.6, 2.36, 20.65], [-3.44, 2.89, 19.42], [-8.27, 0.06, 31.42], [-6.13, 0.56, 30.12], [-4.03, 1.04, 27.81], [-8.32, 0.01, 26.53], [-6.18, 0.52, 24.21], [-4.03, 0.99, 22.92], [-8.3, -0.07, 20.37], [-6.48, 0.74, 18.89], [-4.59, -0.97, 31.42], [-2.46, -0.46, 30.12], [-0.36, 0.01, 27.81], [-4.65, -1.02, 26.53], [-2.51, -0.5, 24.21], [-0.33, -0.01, 22.89], [-3.91, -0.98, 18.8], [-1.62, -0.22, 19.01], [-11.02, -2.51, 31.42], [-8.89, -2.01, 30.12], [-6.78, -1.53, 27.81], [-11.08, -2.56, 26.53], [-8.93, -2.04, 24.21], [-6.79, -1.55, 22.91], [-11.15, -2.31, 20.57], [-9.08, -2.08, 19.16], [-7.35, -3.54, 31.42], [-5.21, 10.32, 30.12], [-3.11, 10.8, 27.81], [-7.4, -3.59, 26.53], [-5.26, 10.28, 24.21], [-3.14, 10.79, 22.92], [-7.57, -3.66, 20.57], [-5.66, 10.04, 19.03], [-3.68, 8.79, 31.42], [-1.54, 9.29, 30.12], [-11.37, 3.1, 27.81], [-3.73, 8.74, 26.53], [-1.59, 9.26, 24.21], [-11.38, 3.08, 22.93], [-3.79, 8.6, 19.63], [-0.85, 9.28, 18.62], [-1.84, 1.6, 31.42], [-11.64, -4.57, 30.12], [-9.54, -4.09, 27.81], [-1.9, 1.55, 26.53], [-11.68, -4.61, 24.21], [-9.57, -4.09, 22.92], [-1.74, 1.55, 20.7], [-11.58, -4.48, 19.46], [-10.1, 7.25, 31.42], [-7.97, 7.75, 30.12], [-5.87, 8.23, 27.81], [-10.16, 7.2, 26.53], [-8.01, 7.71, 24.21], [-5.9, 8.22, 22.89], [-10.14, 7.23, 20.79], [-8.11, 7.68, 19.14], [-6.43, 6.22, 31.42], [-4.3, 6.73, 30.12], [-2.19, 7.2, 27.81], [-6.49, 6.17, 26.53], [-4.34, 6.69, 24.21], [-2.24, 7.2, 22.92], [-6.66, 6.16, 20.57], [-4.71, 6.41, 19.15], [-2.76, 5.19, 31.42], [-0.63, 5.7, 30.12], [-10.46, -0.5, 27.81], [-2.82, 5.14, 26.53], [-0.67, 5.66, 24.21], [-10.47, -0.49, 22.93], [-2.99, 5.14, 20.44], [-0.88, 5.77, 19.19], [-0.92, 11.36, 31.42], [-10.72, 5.18, 30.12], [-8.62, 5.66, 27.81], [-0.98, 11.3, 26.53], [-10.77, 5.15, 24.21], [-8.65, 5.65, 22.93], [-0.82, 11.21, 20.32], [-10.52, 5.14, 19.52], [-9.18, 3.65, 31.42], [-7.05, 4.16, 30.12], [-4.95, 4.64, 27.81], [-9.24, 3.6, 26.53], [-7.1, 4.12, 24.21], [-4.97, 4.62, 22.93], [-9.19, 3.47, 20.79], [-7.14, 3.87, 19.39], [-0.01, 7.76, 31.42], [-9.8, 1.59, 30.12], [-7.7, 2.07, 27.81], [-0.06, 7.71, 26.53], [-9.85, 1.55, 24.21], [-7.7, 2.05, 22.92], [-0.25, 7.75, 20.54], [-9.99, 1.49, 19.39]], "relaxed_positions_A": [[-6.96, 5.77, 6.98], [-6.97, 1.69, 6.99], [-4.98, 3.51, 7.65], [-4.98, 0.28, 8.54], [-6.96, 4.92, 9.24], [-6.96, 2.35, 9.57], [-4.97, 4.28, 10.58], [-4.97, 1.7, 11.0], [-6.96, 6.5, 11.48], [-6.96, 3.15, 12.52], [-4.96, 5.05, 12.99], [-5.0, 0.99, 13.45], [-6.95, 5.71, 14.36], [-6.99, 1.63, 14.85], [-4.97, 3.56, 15.35], [-5.08, 0.15, 16.44], [-6.96, 4.98, 16.81], [-7.02, 2.45, 17.26], [-6.96, -0.91, 6.98], [-6.97, 8.36, 6.99], [-4.98, 10.18, 7.65], [-4.98, 6.96, 8.54], [-6.96, -1.75, 9.24], [-6.96, 9.03, 9.57], [-4.97, -2.39, 10.58], [-4.97, 8.38, 11.0], [-6.96, -0.17, 11.48], [-6.95, -3.52, 12.54], [-4.97, -1.62, 13.0], [-4.95, 7.67, 13.43], [-6.98, -0.93, 14.37], [-6.96, 8.23, 14.82], [-5.03, 10.19, 15.33], [-4.91, 6.79, 16.46], [-7.01, -1.77, 16.79], [-6.9, 8.98, 17.18], [-2.98, 5.77, 6.98], [-2.99, 1.69, 6.99], [-1.0, 3.51, 7.65], [-1.0, 0.28, 8.54], [-2.98, 4.92, 9.24], [-2.98, 2.35, 9.57], [-0.99, 4.28, 10.58], [-0.99, 1.7, 11.0], [-2.98, 6.5, 11.48], [-2.99, 3.15, 12.54], [-1.0, 5.05, 12.98], [-1.01, 0.97, 13.42], [-2.97, 5.73, 14.39], [-2.99, 1.57, 14.83], [-0.99, 3.52, 15.32], [-0.91, 0.08, 16.34], [-2.96, 4.89, 16.8], [-3.05, 2.34, 17.14], [-2.98, -0.91, 6.98], [-2.99, 8.36, 6.99], [-1.0, 10.18, 7.65], [-1.0, 6.96, 8.54], [-2.98, 11.6, 9.24], [-2.98, 9.03, 9.57], [-0.99, 10.96, 10.58], [-0.99, 8.38, 11.0], [-2.98, -0.17, 11.48], [-2.98, 9.82, 12.57], [-1.02, 11.73, 13.01], [-1.01, 7.66, 13.43], [-3.01, -0.98, 14.48], [-2.96, 8.29, 14.92], [-0.9, 10.2, 15.38], [-0.96, 6.71, 16.47], [-2.99, 11.36, 16.81], [-2.89, 8.84, 17.33], [-10.94, -0.91, 6.98], [-10.94, -4.99, 6.99], [-8.95, -3.17, 7.65], [-8.95, 6.96, 8.54], [-10.94, -1.75, 9.24], [-10.94, -4.32, 9.57], [-8.95, -2.39, 10.58], [-8.95, -4.97, 11.0], [-10.94, -0.17, 11.48], [-10.95, -3.51, 12.51], [-8.96, -1.63, 12.98], [-8.93, 7.65, 13.41], [-10.95, -0.95, 14.38], [-10.93, -5.09, 14.77], [-8.96, -3.16, 15.32], [-8.93, 6.87, 16.38], [-10.89, -1.82, 16.82], [-11.07, -4.41, 17.12], [-10.94, 5.77, 6.98], [-10.94, 1.69, 6.99], [-8.95, 3.51, 7.65], [-8.95, 0.28, 8.54], [-10.94, 4.92, 9.24], [-10.94, 2.35, 9.57], [-8.95, 4.28, 10.58], [-8.95, 1.7, 11.0], [-10.94, 6.5, 11.48], [-10.94, 3.15, 12.54], [-8.94, 5.05, 12.96], [-8.96, 0.98, 13.44], [-10.93, 5.7, 14.38], [-10.94, 1.6, 14.84], [-8.94, 3.6, 15.32], [-8.99, 0.15, 16.36], [-10.84, 4.92, 16.9], [-10.78, 2.3, 17.2], [-5.5, 2.6, 31.42], [-3.37, 3.1, 30.13], [-1.27, 3.58, 27.81], [-5.56, 2.54, 26.54], [-3.41, 3.06, 24.22], [-1.27, 3.56, 22.93], [-5.63, 2.32, 20.71], [-3.45, 2.84, 19.47], [-8.26, 0.03, 31.42], [-6.12, 0.53, 30.13], [-4.02, 1.01, 27.81], [-8.31, -0.02, 26.54], [-6.17, 0.5, 24.22], [-4.04, 0.98, 22.95], [-8.31, -0.08, 20.39], [-6.49, 0.67, 18.88], [-4.59, -1.0, 31.42], [-2.45, -0.49, 30.13], [-0.35, -0.01, 27.81], [-4.64, -1.05, 26.54], [-2.5, -0.53, 24.22], [-0.35, -0.04, 22.9], [-4.03, -1.01, 18.8], [-1.71, -0.29, 18.97], [-11.01, -2.54, 31.42], [-8.88, -2.03, 30.13], [-6.77, -1.56, 27.81], [-11.07, -2.59, 26.54], [-8.92, -2.07, 24.22], [-6.78, -1.57, 22.93], [-11.15, -2.41, 20.65], [-9.09, -2.17, 19.24], [-7.34, -3.57, 31.42], [-5.21, 10.29, 30.13], [-3.1, 10.77, 27.81], [-7.4, -3.62, 26.54], [-5.25, 10.25, 24.22], [-3.13, 10.76, 22.93], [-7.56, -3.72, 20.58], [-5.6, 9.96, 19.06], [-3.67, 8.76, 31.42], [-1.53, 9.26, 30.13], [-11.36, 3.07, 27.81], [-3.72, 8.71, 26.54], [-1.58, 9.23, 24.22], [-11.36, 3.05, 22.95], [-3.72, 8.61, 19.78], [-0.87, 9.25, 18.62], [-1.83, 1.57, 31.42], [-11.63, -4.6, 30.13], [-9.53, -4.12, 27.81], [-1.89, 1.52, 26.54], [-11.68, -4.64, 24.22], [-9.55, -4.14, 22.93], [-1.74, 1.5, 20.71], [-11.59, -4.55, 19.47], [-10.09, 7.22, 31.42], [-7.96, 7.72, 30.13], [-5.86, 8.2, 27.81], [-10.15, 7.17, 26.54], [-8.0, 7.69, 24.22], [-5.89, 8.18, 22.91], [-10.14, 7.19, 20.78], [-8.08, 7.63, 19.12], [-6.42, 6.19, 31.42], [-4.29, 6.7, 30.13], [-2.19, 7.18, 27.81], [-6.48, 6.14, 26.54], [-4.33, 6.66, 24.22], [-2.22, 7.17, 22.95], [-6.64, 6.1, 20.54], [-4.6, 6.43, 19.2], [-2.75, 5.16, 31.42], [-0.62, 5.67, 30.13], [-10.45, -0.53, 27.81], [-2.81, 5.11, 26.54], [-0.66, 5.63, 24.22], [-10.47, -0.52, 22.94], [-2.97, 5.07, 20.51], [-0.83, 5.71, 19.25], [-0.91, 11.33, 31.42], [-10.71, 5.16, 30.13], [-8.61, 5.63, 27.81], [-0.97, 11.28, 26.54], [-10.76, 5.12, 24.22], [-8.64, 5.62, 22.95], [-0.9, 11.17, 20.34], [-10.59, 5.08, 19.59], [-9.17, 3.62, 31.42], [-7.04, 4.13, 30.13], [-4.94, 4.61, 27.81], [-9.23, 3.57, 26.54], [-7.09, 4.09, 24.22], [-4.96, 4.59, 22.92], [-9.24, 3.42, 20.87], [-7.18, 3.82, 19.47], [0.0, 7.73, 31.42], [-9.79, 1.56, 30.13], [-7.69, 2.04, 27.81], [-0.05, 7.68, 26.54], [-9.84, 1.52, 24.22], [-7.69, 2.03, 22.95], [-0.25, 7.74, 20.56], [-10.0, 1.5, 19.41]], "largest_force_eV_per_A": 0.048}, "notes_on_the_results": {"warnings": ["As has few states at its Fermi level, which its faces, strain or doping can therefore move, and it's calculated without spin–orbit coupling.", "The joined cell has rearranged, moving an atom of As in As by 1.9 Å, and another search could end elsewhere."]}, "run_times": ["structure search with the learned potential PET-MAD and D3 (212 atoms): 465 s on 16 vCPUs (AMD EPYC).", "r²SCAN+rVV10 relaxation of a slab in our DFT code, 7 runs (104 to 212 atoms): 51 to 1,838 s each on 16 vCPUs (AMD EPYC, Intel Xeon).", "r²SCAN+rVV10 single point of a slab in our DFT code, 3 runs (212 atoms): 500 to 653 s each on 60 vCPUs (Intel Xeon).", "r²SCAN+rVV10 single point of a slab in our DFT code, 4 runs (104 to 108 atoms): 169 to 331 s each on 16 vCPUs (AMD EPYC, Intel Xeon)."]}